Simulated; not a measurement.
{"formula": "Y2AuIn", "space_group": "P4/mmm", "property": "orbital make-up of the electronic states", "method": {"name": "r²SCAN, with Löwdin's projections of the states", "program": "our DFT code", "known_error": "In our tests on 61 crystals, our DFT code and VASP agreed within 0.05 eV on a centre and 1 point on a share nine times in ten, but another choice of orbitals often changes a share by 10 to 60% of itself, and typically moves a centre by 0.1 eV, or by 0.3 for an early metal's d and 0.7 for a metal's p."}, "notes": ["Our DFT code projects the states on free atoms' orbitals, made orthogonal by Löwdin's method, and our own script averages over energy, so counts and shares are approximate.", "A shell's centre is the mean energy of the middle 80% of its filled states, over all its element's atoms, and its marks are the means around their 10% and 90% points. Its count includes its share of the bonds, so a formally empty shell has one too.", "Energies are from the Fermi level, and states are counted down to −12 eV, or −17 for Y 4d, In 5s and In 5p. A shell may have gaps between its marks, so its centre is a mean and needn't be a level. Weight in a distant band can pull a mark far out, and the centre too.", "Densities of states are of both spins, and are converged to about 5%, except beside narrow peaks and in dips. Those at the Fermi level are averaged over about 0.1 eV, so beside a steep edge they take in its tail.", "The rest of the states lies in shells that aren't named, such as most elements' outer s, or in no orbital, as between the atoms. Most metals' empty p shells aren't projected on, so their neighbours' counts and shares take in part of that weight.", "The d shell of Y is wide enough to take in part of the neighbours' states, so its weight in the filled states and at the Fermi level can be too high.", "These states are calculated without spin–orbit coupling, which would split Au 5d and In 5p."], "structure": {"cell": {"a": 3.608, "c": 7.646}, "sites": [["Y", "2g", 0, 0, 0.231], ["Au", "1c", 0.5, 0.5, 0], ["In", "1d", 0.5, 0.5, 0.5]], "relaxed_in": "r²SCAN", "starting_structure": "a calculated one from the Alexandria database"}, "values": {"filled_shells": {"Y 4d": {"electrons_per_atom": 2.1, "centre_eV": -2.37, "lower_mark_eV": -5.6, "upper_mark_eV": -0.3}, "Au 5d": {"electrons_per_atom": 9.6, "centre_eV": -5.09, "lower_mark_eV": -5.6, "upper_mark_eV": -4.3}, "In 5s": {"electrons_per_atom": 1.2, "centre_eV": -5.76, "lower_mark_eV": -7.4, "upper_mark_eV": -3.1}, "In 5p": {"electrons_per_atom": 2.4, "centre_eV": -2.06, "lower_mark_eV": -5.4, "upper_mark_eV": -0.5}}, "states_at_the_fermi_level_per_eV_per_atom": 0.57, "mean_states_per_eV_per_atom_in_ranges_from_the_fermi_level": {"−1.5 to 0 eV": 0.58, "−0.3 to 0 eV": 0.53, "0 to 0.3 eV": 0.57, "0 to 1.5 eV": 0.92}, "shares_at_the_fermi_level_percent": {"Y 4d": 70, "In 5p": 13, "Au 5d": 4, "In 5s": 2, "the rest": 11}, "states_at_the_fermi_level_per_eV_per_atom_of_its_element": {"Y 4d": 0.8, "Au 5d": 0.082, "In 5s": 0.036, "In 5p": 0.31}}, "ground_state": {"method": "r²SCAN", "program": "our DFT code", "energy_above_hull_meV_per_atom": 27, "magnetic_order": "none"}, "notes_on_the_results": {"notes": ["Within 1.5 eV of the Fermi level the density of states, per eV and atom and averaged over about 0.1 eV, is highest (1.71) at +1.40 eV. Within 1.5 eV of the Fermi level it is lowest (0.50) at −0.80 eV."]}, "run_times": {"this_property": ["Our DFT code, r²SCAN single point with density of states (4 atoms, 500 k-points, 2,916-point k-mesh for the density of states): 26 s on 4 vCPUs (AMD EPYC)."]}}